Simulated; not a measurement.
{"formula": "Na3SbO3", "space_group": "I-43m", "property": "surface energy and band edges", "of": {"face": "(3 1 0)", "terminations": ["Na (out of NaO), with O (out of NaO) at 0.11 Å, Sb at 0.28 Å, Na (out of NaSb) at 0.60 Å, half a plane of Na2O2 at 0.80 Å, O at 0.98 Å, Na (out of NaO) at 1.33 Å, Na (out of NaO) at 1.44 Å, O (out of NaO) at 1.66 Å, O (out of NaO) at 1.77 Å and O at 2.09 Å beneath it as cut", "Na (out of NaO), with Na (out of NaO) at 0.11 Å, O (out of NaO) at 0.33 Å, O (out of NaO) at 0.44 Å, half a plane of Na2O2 at 0.96 Å, Sb (out of NaSb) at 1.08 Å, Na (out of NaO) at 1.66 Å, O (out of NaO) at 1.77 Å and Sb at 1.95 Å beneath it as cut"]}, "method": {"name": "r²SCAN on a slab, with HSE06 for the band edges that are marked so", "program": "dft", "known_error": "In our tests on ten faces, ionisation energies were on average 0.4 eV off in HSE06 and 0.8 in r²SCAN, and up to 1.1 and 1.7 too low (MgO), and seven faces' affinities 0.3 and 0.4 eV off on average, and up to 0.9 and 1.2; the surface energy is untested."}, "notes": ["The band edges are the crystal's own, and leave out the face's states in the gap, which either side may hold.", "The cut isn't flat, but goes round some atoms.", "The cut breaks 16.9 Na–O (2.38 to 2.43 Å) bonds per nm², for the two new faces together.", "The slab's two sides differ, so its energy and stress are their means, and any pair of numbers is in the order of the terminations.", "The slab is bare and stoichiometric. A learned potential (PET-OMat) chose its cut and starting positions, from which r²SCAN relaxed it, with its middle held. A reconstruction may have been missed.", "The values leave out spin–orbit coupling.", "The remaining notes are on the crystal's structure and ground state.", "The gap in r²SCAN is typically 20 to 30% too narrow, by our tests."], "caution": "Some of these results are doubtful; see the notes after them.", "structure": {"cell": {"a": 9.465}, "sites": [["Na", "24g", 0.1216, 0.1216, 0.3972], ["Sb", "8c", 0.3547, 0.3547, 0.3547], ["O", "24g", 0.1304, 0.1304, 0.6486]], "relaxed_in": "r²SCAN", "starting_structure": "a calculated one from the Materials Project", "slab": {"atoms": 168, "thickness_A": 18.0, "surface_cell": {"a": 9.47, "b": 15.7, "gamma": 107.5}}}, "values": {"mean_surface_energy_J_per_m2": 0.39, "ionisation_energy_eV": [4.28, 4.16], "electron_affinity_eV": [0.87, 0.75], "ionisation_energy_hse06_eV": [4.71, 4.59], "electron_affinity_hse06_eV": [0.62, 0.5], "empty_surface_states_below_conduction_bottom_eV": 0.39, "mean_tensile_surface_stress_averaged_over_directions_N_per_m": 0.2, "outer_atoms_move_out_from_slab_middle_A": [{"Na": -0.09}, {"Na": 0.0}]}, "ground_state": {"method": "r²SCAN", "program": "dft", "energy_above_hull_meV_per_atom": 0, "magnetic_order": "none"}, "notes_on_the_results": {"notes": ["The lowest of the face's empty states lies only 1.14 eV under the lower of the two vacuum levels. If it's on that side, it may reach well outside the face."]}, "run_times": {"this_property": ["The learned potential PET-OMat, first guess at the structure, which DFT may not use (28 atoms): 7 s on 4 vCPUs (AMD EPYC).", "The learned potential PET-OMat, screening and relaxations of candidate slabs, 4 runs: from 2.4 min (at most 128 atoms, 1 face) to 6.0 min (at most 128 atoms, 5 faces) on 16 vCPUs, summing to 15 min.", "r²SCAN relaxation in a fixed cell, 6 runs (4 k-points, cell with vacuum): from 29 s (84 atoms, 4 steps) to 3.3 min (168 atoms, 5 steps) on 16 vCPUs (Intel Xeon), summing to 7.8 min.", "r²SCAN single point, 11 runs (cell with vacuum): from 11 s (56 atoms, 4 k-points) to 4.5 min (168 atoms, 6 k-points) on 16 vCPUs (Intel Xeon), summing to 14 min.", "r²SCAN single point, 3 runs (28 atoms): from 21 s to 67 s (both of those: 54 k-points) on 4 vCPUs (Intel Xeon), summing to 2.0 min.", "r²SCAN single point with band energies, 3 runs (cell with vacuum): from 87 s (140 atoms, 9 k-points, bands at 8 k-points) to 11 min (168 atoms, 6 k-points, bands at 14 k-points) on 16 vCPUs (Intel Xeon), summing to 15 min.", "r²SCAN single point with band energies (28 atoms, 3×3×3 k-mesh, bands at 1 k-point): 13 s on 4 vCPUs (Intel Xeon).", "HSE06 single point with band energies (28 atoms, 3×3×3 k-mesh, bands at 2 k-points): 74 s on 16 vCPUs (Intel Xeon).", "HSE06 single point, 3 runs (cell with vacuum): from 68 s (56 atoms, 4 k-points) to 3.9 min (112 atoms, 2 k-points) on 16 vCPUs (Intel Xeon), summing to 8.5 min.", "Together these used 17 vCPU-hours.", "These runs were for 3 cuts of its faces together."]}}